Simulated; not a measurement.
{"material": "amorphous SiO₂/largely crystalline HfO₂ with an oxide layer of 50% Ta and 50% Zr, at 10.9×10¹⁴ cations/cm²", "family": "thinner and thicker dipole layers between amorphous silica and largely crystalline hafnia", "design": {"dopant": "Ta", "codopant": "Zr", "share": 50, "cations": 12}, "added_cations_1e14_per_cm2": {"Ta": 5.44, "Zr": 5.44}, "method": "Learned potentials made this structure. NEP89 quenched the two films, and PET-MAD relaxed them, and then, with every mass set to 25 u, melted the middle of the stack at 5000 K, held it at 3200 K for 4.5 ps, cooled it to 1400 K in 9 ps and then to 100 K, and relaxed it. r²SCAN at 500 eV (PAW, Γ point, dipole correction) then relaxed it for up to 12 steps, towards 0.12 eV/Å. Atoms tagged 0 stayed where the potentials put them, and those tagged 2 moved as one body. The undoped stacks' and crystalline oxides' values were calculated beforehand in the DFT code, with the same PAW files. A threshold shift is the vacuum step of a blank, which is the same stack with a layer of HfO₂, less this stack's. The blank's layer has as many cations as this one. What HSE06 adds to the blank is taken from a blank with eight. No cell was tested for whether bonds still join the silica to the hafnia.", "check_against_measurements": "At this dose the method failed its check. With La, Al and Y, mean shifts from the blank were 0.37 V off, where predicting no shift gives 0.29, though the three came out in the measured order. From the stack with no layer, which wasn't the check's zero, they were 0.20 V off. The measured values were interpolated or scaled from other doses, and the other elements and quantities are unchecked at this one. Measured with Ta alone, in other stacks: about +0.1 V from a cap of unknown dose (Sato et al., VLSI Symposium 2008). No measured shift was compared for Zr.", "limits": "There is no silicon channel, gate metal or fixed charge, and the layer was put at the interface by hand. The potentials have no explicit long-range electrostatics. PET-MAD's energies favour large dipoles more than r²SCAN's do, so it probably exaggerates differences between layers. The slab's free faces can set its gap. The melt's height is fixed by an assumed volume for each oxide, which the added thickness mostly repeats.", "note": "This is one small glass. Its step scatters from glass to glass by 0.6 to 1.2 V, depending on the layer, so only the mean of many is a prediction. A state's shares are as the DFT code divides it among the atoms, and another division would give other shares.", "zero_of_the_shifts": "The blank only adds HfO₂ to HfO₂, which should shift nothing, yet its vacuum step lies 0.41 ± 0.05 V from that of the stack with no layer, for an unknown cause. So the zero of these shifts is unsure by about that much, and those from the blank were mostly more negative than the measured ones. This layer's mean shift is negative from the blank and positive from the stack with no layer, so the calculation doesn't show which way it moves a threshold.", "threshold_shift_of_all_cells_V": {"mean": -0.177, "standard_error": 0.065, "cells": 128, "mean_from_the_stack_with_no_layer": 0.232}, "r2SCAN": {"vacuum_step_hafnia_less_silica_eV": -2.174, "slab_gap_eV": 3.538, "highest_filled_state_shares": {"O": 0.95, "Si": 0.0, "Hf": 0.01, "Zr": 0.02, "Ta": 0.01}, "lowest_empty_state_shares": {"O": 0.35, "Si": 0.0, "Hf": 0.16, "Zr": 0.01, "Ta": 0.47}, "threshold_shift_V": 0.291, "largest_force_left_eV_per_angstrom": 0.604, "dopants": {"Ta": {"effective_coordination_number": 5.14, "oxygen_bond_angstrom": 1.958, "share_of_its_oxygens_on_Si": 0.27, "share_of_its_oxygens_on_Hf": 0.4}, "Zr": {"effective_coordination_number": 5.58, "oxygen_bond_angstrom": 2.103, "share_of_its_oxygens_on_Si": 0.14, "share_of_its_oxygens_on_Hf": 0.55}}, "Si_O_Si_bridges": 42, "oxygens_on_one_Si": 12, "O_O_bonds": 0}, "structure_from_the_learned_potentials": {"cell_angstrom": [10.5, 10.5, 31.0], "elements": "O O O Si O O O Si Si Si O O O O Si O O O O O O O O O O Si Si O O O Si Si O Si O O Si O O O Si Si Si O Si O O Si O O O O O O O O Si O Si O O Si Si O Si O Si Si O Si O O O Hf O O Hf O O Hf O O O Hf O O Hf Hf Hf O O Hf Hf O O O Hf Hf O O O O O O O Hf O Hf Hf Hf O O O O O O O Hf O O Hf O O Hf O Hf O O O Hf Hf O Hf O O O O O O O O Hf Hf O O O O O O O Zr O O Ta O Zr Zr O O O O Zr O Ta Zr O O O Ta O O O O Ta Ta Zr O O O O Ta O O", "tags": "100111011010110110000010100110101110001000001010011100100010110000110111221221111112122221112211212222122111121212221111221121111111212112222121111111111111111111111111111111111111111", "positions_angstrom": [[9.525, 0.447, 12.887], [8.244, 7.063, 5.168], [1.873, 1.411, 6.987], [3.308, 5.343, 11.04], [0.565, 9.053, 11.665], [2.352, 6.295, 10.159], [1.326, 9.439, 7.256], [6.486, 5.825, 10.678], [10.05, 2.775, 9.638], [7.905, 9.722, 8.463], [5.365, 3.462, 13.03], [9.821, 8.393, 6.446], [6.882, 7.263, 11.158], [9.788, 8.404, 13.967], [4.308, 3.884, 6.376], [7.321, 1.992, 12.192], [5.675, 3.013, 10.281], [9.495, 9.501, 8.793], [7.973, 9.884, 5.252], [5.726, 4.216, 5.653], [7.394, 2.097, 5.52], [3.8, 10.243, 7.481], [5.502, 5.385, 15.279], [7.485, 3.846, 7.569], [7.154, 5.728, 9.204], [7.238, 3.66, 5.956], [0.405, 1.994, 6.736], [9.231, 1.669, 10.497], [7.137, 4.653, 11.599], [1.698, 5.361, 7.723], [4.332, 8.696, 12.901], [2.68, 9.256, 8.104], [0.791, 3.21, 10.632], [2.07, 9.578, 11.25], [9.681, 3.014, 12.735], [7.784, 0.582, 7.582], [1.443, 4.853, 6.192], [3.001, 4.612, 5.682], [3.268, 3.887, 10.347], [8.394, 4.509, 5.178], [8.338, 4.94, 8.427], [3.43, 1.327, 7.376], [1.965, 6.646, 8.662], [0.536, 7.417, 8.719], [6.956, 8.846, 11.236], [4.382, 4.26, 7.98], [9.297, 4.205, 9.473], [0.031, 8.687, 7.849], [7.431, 8.528, 7.424], [2.274, 9.686, 9.635], [2.295, 0.439, 12.065], [3.199, 8.511, 11.745], [0.649, 3.451, 6.099], [0.347, 5.81, 5.389], [6.973, 9.63, 9.791], [4.195, 2.248, 6.289], [9.213, 5.822, 5.704], [9.158, 5.789, 7.331], [6.37, 3.231, 11.752], [9.852, 1.128, 5.856], [1.059, 9.024, 17.26], [8.936, 1.735, 12.107], [8.248, 0.815, 6.028], [3.086, 7.684, 8.043], [8.273, 8.459, 6.009], [10.147, 2.132, 8.132], [9.773, 9.348, 12.596], [4.357, 3.3, 9.343], [3.798, 1.894, 8.849], [6.791, 6.172, 15.838], [0.034, 5.376, 13.245], [4.862, 5.785, 10.854], [9.196, 1.111, 23.556], [5.272, 9.948, 24.257], [6.315, 7.588, 16.49], [3.998, 2.805, 25.455], [5.471, 6.268, 23.945], [8.841, 8.804, 18.374], [9.555, 8.034, 23.069], [3.216, 0.85, 21.45], [10.302, 5.439, 21.752], [3.234, 3.049, 20.989], [8.721, 2.529, 17.768], [2.892, 7.831, 25.201], [0.904, 10.233, 14.74], [1.104, 4.481, 23.762], [5.365, 2.735, 23.914], [7.826, 1.068, 25.093], [0.434, 6.477, 23.744], [6.083, 9.442, 22.246], [2.555, 5.121, 12.458], [6.585, 0.866, 21.188], [2.652, 4.484, 25.064], [3.453, 9.786, 25.65], [8.938, 3.877, 23.269], [7.258, 6.895, 22.881], [0.033, 2.679, 24.022], [0.011, 1.686, 20.508], [6.071, 8.217, 24.746], [6.92, 6.056, 25.442], [3.858, 4.388, 23.419], [6.386, 4.454, 23.538], [4.819, 0.433, 20.528], [8.786, 9.589, 25.055], [1.197, 8.426, 24.292], [2.75, 3.508, 18.918], [0.95, 2.477, 22.152], [3.118, 7.584, 21.267], [6.787, 7.906, 21.174], [8.047, 7.69, 24.616], [8.609, 7.278, 20.392], [9.194, 2.738, 25.574], [3.795, 9.806, 17.858], [1.521, 2.814, 25.627], [1.622, 6.24, 25.506], [1.176, 0.822, 24.086], [2.788, 9.462, 21.728], [8.113, 0.312, 18.169], [4.873, 4.053, 19.126], [5.897, 2.905, 16.617], [10.283, 9.918, 23.493], [3.925, 7.858, 23.543], [1.931, 0.984, 19.93], [7.036, 3.542, 18.404], [6.209, 0.125, 25.832], [1.613, 4.473, 21.66], [8.721, 2.487, 20.958], [5.575, 2.729, 21.796], [3.67, 7.235, 16.744], [9.896, 8.915, 20.134], [8.61, 4.464, 21.303], [6.213, 7.726, 19.204], [7.958, 4.382, 24.94], [5.028, 6.477, 21.608], [6.489, 1.007, 23.528], [10.399, 10.331, 21.533], [10.113, 0.315, 19.007], [6.719, 2.821, 25.423], [9.35, 6.114, 24.952], [3.875, 1.009, 23.579], [4.077, 6.096, 25.464], [10.326, 4.025, 17.874], [2.751, 1.204, 25.225], [7.83, 9.958, 20.383], [6.806, 1.673, 19.217], [1.328, 6.742, 15.344], [8.73, 4.645, 19.149], [9.393, 7.478, 16.297], [1.167, 7.954, 19.942], [10.038, 4.665, 15.988], [2.53, 0.745, 14.067], [2.054, 5.023, 17.81], [1.128, 2.434, 17.774], [9.939, 6.122, 14.864], [10.423, 6.219, 18.278], [8.519, 6.814, 18.268], [1.846, 7.091, 18.077], [7.303, 5.379, 17.214], [3.026, 5.322, 20.42], [3.862, 9.735, 14.029], [4.52, 1.647, 14.857], [3.278, 6.272, 14.978], [3.684, 1.91, 18.187], [4.852, 4.437, 20.987], [4.724, 0.964, 16.84], [1.777, 2.648, 13.549], [6.241, 10.086, 17.45], [0.758, 3.661, 19.894], [10.236, 9.214, 15.79], [6.735, 4.729, 20.562], [2.715, 0.762, 16.176], [7.967, 6.086, 14.731], [3.334, 4.207, 15.13], [4.995, 3.482, 14.892], [5.0, 8.312, 17.84], [1.83, 0.475, 17.898], [5.714, 9.253, 12.198], [4.355, 7.245, 13.654], [2.005, 6.435, 22.424], [8.418, 9.023, 11.83], [0.916, 3.812, 12.461], [9.031, 10.488, 16.333], [3.618, 7.628, 19.195]]}, "structure_after_r2SCAN": {"cell_angstrom": [10.5, 10.5, 31.0], "elements": "O O O Si O O O Si Si Si O O O O Si O O O O O O O O O O Si Si O O O Si Si O Si O O Si O O O Si Si Si O Si O O Si O O O O O O O O Si O Si O O Si Si O Si O Si Si O Si O O O Hf O O Hf O O Hf O O O Hf O O Hf Hf Hf O O Hf Hf O O O Hf Hf O O O O O O O Hf O Hf Hf Hf O O O O O O O Hf O O Hf O O Hf O Hf O O O Hf Hf O Hf O O O O O O O O Hf Hf O O O O O O O Zr O O Ta O Zr Zr O O O O Zr O Ta Zr O O O Ta O O O O Ta Ta Zr O O O O Ta O O", "tags": "100111011010110110000010100110101110001000001010011100100010110000110111221221111112122221112211212222122111121212221111221121111111212112222121111111111111111111111111111111111111111", "positions_angstrom": [[9.728, 0.773, 12.954], [8.244, 7.063, 5.168], [1.873, 1.411, 6.987], [3.524, 5.484, 11.03], [0.332, 9.267, 11.484], [2.428, 6.26, 10.126], [1.326, 9.439, 7.256], [6.651, 6.025, 10.642], [10.136, 2.842, 9.597], [7.905, 9.722, 8.463], [5.374, 3.68, 12.684], [9.821, 8.393, 6.446], [7.276, 7.386, 11.162], [10.011, 8.779, 13.97], [4.308, 3.884, 6.376], [7.483, 2.223, 12.197], [5.882, 3.011, 10.091], [9.495, 9.501, 8.793], [7.973, 9.884, 5.252], [5.726, 4.216, 5.653], [7.394, 2.097, 5.52], [3.8, 10.243, 7.481], [5.845, 5.633, 14.9], [7.485, 3.846, 7.569], [7.193, 5.845, 9.133], [7.238, 3.66, 5.956], [0.405, 1.994, 6.736], [9.388, 1.764, 10.534], [7.272, 4.779, 11.466], [1.698, 5.361, 7.723], [4.195, 8.79, 12.834], [2.68, 9.256, 8.104], [0.953, 3.349, 10.452], [1.905, 9.669, 11.215], [9.852, 3.336, 12.612], [7.784, 0.582, 7.582], [1.443, 4.853, 6.192], [3.001, 4.612, 5.682], [3.565, 3.972, 10.444], [8.394, 4.509, 5.178], [8.338, 4.94, 8.427], [3.43, 1.327, 7.376], [1.965, 6.646, 8.662], [0.536, 7.417, 8.719], [6.968, 8.954, 11.267], [4.382, 4.26, 7.98], [9.303, 4.229, 9.476], [0.031, 8.687, 7.849], [7.431, 8.528, 7.424], [2.273, 9.702, 9.624], [2.15, 0.556, 11.984], [2.907, 8.56, 11.864], [0.649, 3.451, 6.099], [0.347, 5.81, 5.389], [7.023, 9.688, 9.807], [4.195, 2.248, 6.289], [9.213, 5.822, 5.704], [9.158, 5.789, 7.331], [6.51, 3.355, 11.565], [9.852, 1.128, 5.856], [1.426, 9.342, 17.265], [9.104, 2.005, 12.121], [8.248, 0.815, 6.028], [3.086, 7.684, 8.043], [8.273, 8.459, 6.009], [10.147, 2.132, 8.132], [9.725, 9.681, 12.607], [4.456, 3.285, 9.309], [3.798, 1.894, 8.849], [7.026, 6.597, 15.423], [0.178, 5.722, 12.838], [5.022, 6.106, 10.851], [9.669, 1.739, 23.076], [5.746, 10.576, 23.776], [6.435, 8.013, 15.978], [4.472, 3.433, 24.974], [5.945, 6.896, 23.464], [9.398, 9.306, 17.851], [10.022, 8.658, 22.599], [3.577, 1.591, 21.051], [10.719, 6.064, 21.288], [3.624, 3.788, 20.495], [9.065, 2.991, 17.425], [3.365, 8.459, 24.72], [1.16, 10.532, 14.944], [1.577, 5.109, 23.281], [5.839, 3.363, 23.434], [8.299, 1.696, 24.612], [0.908, 7.105, 23.264], [6.504, 10.017, 21.775], [2.741, 5.288, 12.432], [6.929, 1.432, 20.722], [3.125, 5.112, 24.583], [3.926, 10.414, 25.169], [9.404, 4.496, 22.793], [7.701, 7.531, 22.382], [0.507, 3.307, 23.54], [0.427, 2.303, 19.986], [6.544, 8.844, 24.265], [7.394, 6.684, 24.961], [4.331, 5.016, 22.938], [6.859, 5.082, 23.057], [5.138, 0.983, 20.165], [9.259, 10.217, 24.574], [1.671, 9.054, 23.811], [3.107, 4.023, 18.395], [1.409, 3.092, 21.648], [3.524, 8.442, 21.014], [7.204, 8.488, 20.659], [8.52, 8.318, 24.135], [9.05, 7.876, 19.995], [9.668, 3.366, 25.093], [4.1, 10.233, 17.235], [1.994, 3.442, 25.146], [2.095, 6.867, 25.025], [1.649, 1.45, 23.605], [3.061, 10.265, 21.536], [8.49, 0.873, 17.813], [5.225, 4.706, 18.616], [6.313, 3.302, 16.294], [10.756, 10.546, 23.012], [4.399, 8.486, 23.062], [2.32, 1.535, 19.51], [7.406, 4.056, 17.947], [6.683, 0.753, 25.351], [2.012, 5.148, 21.127], [9.143, 3.112, 20.486], [5.935, 3.335, 21.301], [3.941, 7.537, 16.731], [10.37, 9.466, 19.686], [9.019, 5.067, 20.85], [6.817, 8.073, 18.66], [8.431, 5.01, 24.459], [5.432, 6.998, 21.142], [6.962, 1.635, 23.047], [10.729, 10.939, 21.051], [10.493, 0.861, 18.571], [7.193, 3.448, 24.942], [9.824, 6.742, 24.471], [4.349, 1.637, 23.098], [4.55, 6.724, 24.983], [10.74, 4.577, 17.412], [3.224, 1.832, 24.744], [8.18, 10.48, 19.853], [7.093, 2.205, 18.812], [1.508, 7.101, 14.924], [9.125, 5.207, 18.679], [9.612, 7.709, 16.094], [1.662, 8.533, 19.873], [10.258, 5.109, 15.576], [2.635, 0.996, 13.9], [2.365, 5.446, 17.14], [1.452, 2.915, 17.448], [10.167, 6.57, 14.407], [10.92, 6.742, 18.078], [8.831, 7.264, 17.929], [2.327, 7.408, 18.139], [7.582, 5.891, 16.825], [3.205, 6.033, 19.605], [3.952, 9.996, 13.87], [5.08, 1.872, 14.568], [3.345, 6.403, 15.046], [4.089, 2.38, 17.9], [5.249, 5.084, 20.451], [5.153, 1.411, 16.545], [1.918, 2.899, 13.363], [6.589, 10.479, 17.218], [1.15, 4.271, 19.422], [10.398, 9.52, 15.912], [7.135, 5.259, 20.094], [3.074, 1.52, 15.864], [8.194, 6.595, 14.305], [3.629, 4.334, 15.028], [5.302, 3.765, 14.58], [5.382, 8.794, 17.472], [2.23, 0.912, 17.492], [5.504, 9.157, 11.926], [4.315, 7.422, 13.694], [2.527, 7.004, 21.994], [8.176, 9.49, 12.179], [1.111, 4.06, 12.236], [9.182, 10.937, 15.969], [4.26, 8.517, 19.108]]}, "run_times": ["melt and quench of 2 cells with the learned potential PET-MAD, 64 runs (183 atoms): 2,191 to 5,471 s each on 4 vCPUs (AMD EPYC, Intel Xeon).", "r²SCAN relaxation, 128 runs (183 atoms): 156 to 1,100 s each on 16 vCPUs (AMD EPYC, Intel Xeon).", "HSE06 single point, 4 runs (183 atoms): 549 to 808 s each on 16 vCPUs (AMD EPYC)."]}